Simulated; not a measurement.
{"formula": "ScCuIn", "space_group": "P-62m", "property": "orbital make-up of the electronic states", "method": {"name": "r²SCAN, with Löwdin's projections of the states", "program": "our DFT code", "known_error": "In our tests on 61 crystals, our DFT code and VASP agreed within 0.05 eV on a centre and 1 point on a share nine times in ten, but another choice of orbitals often changes a share by 10 to 60% of itself, and typically moves a centre by 0.1 eV, or by 0.3 for an early metal's d and 0.7 for a metal's p."}, "notes": ["Our DFT code projects the states on free atoms' orbitals, made orthogonal by Löwdin's method, and our own script averages over energy, so counts and shares are approximate.", "A shell's centre is the mean energy of the middle 80% of its filled states, over all its element's atoms, and its marks are the means around their 10% and 90% points. Its count includes its share of the bonds, so a formally empty shell has one too.", "Energies are from the Fermi level, and states are counted down to −12 eV, or −17 for Sc 3d, In 5s and In 5p. A shell may have gaps between its marks, so its centre is a mean and needn't be a level. Weight in a distant band can pull a mark far out, and the centre too.", "Densities of states are of both spins, and are converged to about 5%, except beside narrow peaks and in dips. Those at the Fermi level are averaged over about 0.1 eV, so beside a steep edge they take in its tail.", "The rest of the states lies in shells that aren't named, such as most elements' outer s, or in no orbital, as between the atoms. Most metals' empty p shells aren't projected on, so their neighbours' counts and shares take in part of that weight.", "The d shell of Sc is wide enough to take in part of the neighbours' states, so its weight in the filled states and at the Fermi level can be too high.", "These states are calculated without spin–orbit coupling, which would split In 5p."], "caution": "The crystal's structure or ground state is in some doubt; see the notes after the results.", "values": {"filled_shells": {"Sc 3d": {"electrons_per_atom": 1.9, "centre_eV": -1.81, "lower_mark_eV": -4.9, "upper_mark_eV": -0.3}, "Cu 3d": {"electrons_per_atom": 9.7, "centre_eV": -3.44, "lower_mark_eV": -4.0, "upper_mark_eV": -2.9}, "In 5s": {"electrons_per_atom": 1.2, "centre_eV": -6.09, "lower_mark_eV": -8.4, "upper_mark_eV": -2.2}, "In 5p": {"electrons_per_atom": 2.7, "centre_eV": -2.77, "lower_mark_eV": -6.2, "upper_mark_eV": -0.6}}, "states_at_the_fermi_level_per_eV_per_atom": 0.33, "mean_states_per_eV_per_atom_in_ranges_from_the_fermi_level": {"−1.5 to 0 eV": 0.53, "−0.3 to 0 eV": 0.38, "0 to 0.3 eV": 0.35, "0 to 1.5 eV": 0.65}, "shares_at_the_fermi_level_percent": {"Sc 3d": 58, "In 5p": 19, "Cu 3d": 6, "In 5s": 2, "the rest": 14}, "states_at_the_fermi_level_per_eV_per_atom_of_its_element": {"Sc 3d": 0.58, "Cu 3d": 0.056, "In 5s": 0.02, "In 5p": 0.19}}, "structure": {"cell": {"a": 7.36, "c": 3.531}, "sites": [["Sc", "3f", 0.3998, 0, 0], ["Cu", "1a", 0, 0, 0], ["Cu", "2d", "1/3", "2/3", 0.5], ["In", "3g", 0.7312, 0, 0.5]], "relaxed_in": "r²SCAN", "starting_structure": "a calculated one from the Open Quantum Materials Database"}, "ground_state": {"method": "r²SCAN", "program": "our DFT code", "energy_above_hull_meV_per_atom": 0, "magnetic_order": "none"}, "notes_on_the_results": {"notes": ["Within 1.5 eV of the Fermi level the density of states, per eV and atom and averaged over about 0.1 eV, is highest (1.00) at +1.25 eV. Within 1.5 eV of the Fermi level it is lowest (0.31) at +0.10 eV.", "The remaining notes are on the crystal's structure and ground state.", "Learned potentials relaxed some other structures of this formula and put them higher, and DFT didn't calculate them, so one may still be lower."]}, "run_times": {"this_property": ["Our DFT code, r²SCAN single point with density of states (9 atoms, 360 k-points, 2,299-point k-mesh for the density of states): 27 s on 16 vCPUs (AMD EPYC)."]}}